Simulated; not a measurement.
{"formula": "LiHfNiAl", "space_group": "F-43m", "property": "effective masses", "method": {"name": "r²SCAN without spin–orbit coupling or phonons, as the bare bands' conductivity masses, averaged over each edge's carriers at 300 K", "program": "The DFT code and BoltzTraP2 26.3.1", "known_error": "We have no test on the edges of a gap that may lie between d levels, whose masses depend strongly on the functional."}, "notes": ["The distance to the next band is the least at one k-point, among the states within 0.1 eV of the edge.", "Coordinates of k are in the reciprocal axes of the conventional cell.", "The remaining notes are on the crystal's structure and ground state.", "In an intermetallic compound, boride, carbide or silicide of a transition metal, the gap in r²SCAN can be too wide as well as too narrow."], "caution": "Some of these results are doubtful; see the notes after them.", "structure": {"cell": {"a": 6.08}, "sites": [["Li", "4a", 0, 0, 0], ["Hf", "4c", 0.25, 0.25, 0.25], ["Ni", "4b", 0.5, 0.5, 0.5], ["Al", "4d", 0.75, 0.75, 0.75]], "relaxed_in": "r²SCAN", "starting_structure": "a calculated one from the Alexandria database"}, "values": {"electron_mass_mₑ": 1.0, "electron_density_of_states_mass_mₑ": 4.2, "effective_density_of_conduction_states_at_300_K_per_cm3": 2.1e+20, "conduction_bottom_at": "X", "distance_to_the_next_conduction_band_eV": 1.44, "hole_mass_mₑ": 0.89, "hole_density_of_states_mass_mₑ": 4.9, "effective_density_of_valence_states_at_300_K_per_cm3": 2.7e+20, "valence_top_at": "near k = (0.37, 0.37, 0)", "distance_to_the_next_valence_band_eV": 0.37}, "ground_state": {"method": "r²SCAN", "program": "dft", "energy_above_hull_meV_per_atom": 6, "magnetic_order": "none"}, "notes_on_the_results": {"notes": ["HSE06 puts the conduction bottom near k = (0.86, 0, 0), so the electrons' masses may differ from these."]}, "run_times": {"this_property": ["r²SCAN single point with band energies, 7 runs (4 atoms, 7×7×7 k-mesh): from 4 s (bands at 56 k-points) to 14 s (bands at 320 k-points) on 4 vCPUs (Intel Xeon), summing to 65 s.", "BoltzTraP2, band interpolation and Boltzmann transport (4 atoms, 3 bands, 553 irreducible k-points): 57 s on 4 vCPUs (AMD EPYC).", "Together these used 8.1 vCPU-minutes."]}}